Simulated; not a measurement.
{"formula": "BaAu", "space_group": "Cmcm", "property": "Bader charges", "method": {"name": "r²SCAN, with Bader's analysis of the density", "program": "our DFT code", "known_error": "In our tests on over 100 crystals, our DFT code's and VASP's mean charges of an element differed by 0.01 e in the median, and by about 0.3 e at most, in perchlorates, where our DFT code's match a calculation with all the electrons."}, "notes": ["A Bader charge is not an oxidation state: in a salt it's usually smaller, and in an alloy it also counts how the atoms share the space.", "Our own script averages the atoms' charges, and gives any maximum of the density on a bond between two like atoms of a non-metal or metalloid to those atoms.", "Electrons between the atoms, as in an electride, count as an atom's unless the density has a maximum there.", "The values leave out spin–orbit coupling."], "values": {"mean_charges_e": {"Ba": 1.21, "Au": -1.21}, "mean_basin_volumes_Å3": {"Ba": 30.0, "Au": 37.5}}, "structure": {"cell": {"a": 4.467, "b": 12.116, "c": 4.983}, "sites": [["Ba", "4c", 0, 0.1348, 0.25], ["Au", "4c", 0, 0.4204, 0.25]], "relaxed_in": "r²SCAN", "starting_structure": "a calculated one from the Alexandria database"}, "ground_state": {"method": "r²SCAN", "program": "our DFT code", "energy_above_hull_meV_per_atom": 0, "magnetic_order": "none"}, "repeats": [{"of": "Bader's analysis", "report": ["The program critic2 divided VASP's r²SCAN density of our DFT code's structure among the atoms by Bader's method.", "Bader charges, in e, as each element's mean: Ba +1.20 and Au −1.20."]}], "run_times": {"this_property": ["Our DFT code, r²SCAN single point with Bader charges (4 atoms, 1,600 k-points): 26 s on 4 vCPUs (AMD EPYC)."]}}